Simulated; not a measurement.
{"material": "perovskite CaTiO₃ with 4 K for Ca and 4 Nb for Ti in 8 formula units, with its cations in a quasi-random order, stress-free", "wanted": "its permittivity, soft modes and gap, as a capacitor's dielectric", "series": ["perovskite ATiO₃ with 4 K for A and 4 Nb for Ti in 8 formula units, with its cations in a quasi-random order, stress-free: A changes", "perovskite CaTiO₃ with 4 K for Ca and 4 M for Ti in 8 formula units, with its cations in a quasi-random order, stress-free: M changes", "perovskite CaTiO₃ with 4 K for Ca in 8 formula units, made neutral, with its cations in a quasi-random order, stress-free: what makes it neutral changes", "perovskite CaTiO₃ with n times 1 K for Ca and 1 Nb for Ti, with its cations in a quasi-random order, stress-free: the share changes", "perovskite CaTiO₃ with 4 M for Ca and 4 Nb for Ti in 8 formula units, with its cations in a quasi-random order, stress-free: M changes"], "method": "Plane-wave PAW DFT in VASP 6.6.1 (a patched build, r10), at 0 K and without spin, in a neutral periodic cell, Ca₄K₄Ti₄Nb₄O₂₄. It has a cutoff of 600 eV, mostly the GW potentials, a correction for Pulay stress, and 8 k-points, moved a quarter of a step off Γ. Its cations' order is the one in that cell whose pair correlations are nearest to a random alloy's. The learned potential PET-MAD searched for distortions from 34 shaken starts, and PBEsol relaxed its lowest 3 minima and went on from the lowest. As the cell repeats, its added K and Nb atoms form an endless network of sites under 4 Å apart. Each functional relaxed the atoms and the lattice itself, and went on downhill wherever a vibration at Γ was unstable, alone or with a strain, whose stiffness was taken from the learned potential. So only distortions with this cell's period were tried. Force constants are by central differences: along all 117 directions in PBEsol, and along the soft and polar ones (21 in r²SCAN+rVV10 and 36 in the LDA) in the others, with PBEsol's between the rest. Optical permittivities and Born charges are by perturbation theory, which VASP doesn't have for meta-GGAs. So each permittivity that is labelled r²SCAN+rVV10 has that functional's structure and forces, but PBEsol's optical part and Born charges on that structure. For fields of 1 MV/cm, the atoms are relaxed at fixed strain under the field's forces on their zero-field Born charges, with the symmetry that the field leaves. Gaps are on a finer mesh through Γ. A hybrid's is for the r²SCAN+rVV10 structure, as PBEsol's gap there plus the hybrid's change from it on a coarse mesh. The dielectric-dependent hybrid is PBE0 with its share of exact exchange set to 1 over PBEsol's mean optical permittivity there.", "definitions": "Permittivities are relative and at fixed strain, for one domain with classical ions at 0 K, and have no part from moving walls, hopping defects or carriers. a, b and c are the conventional axes of the ideal perovskite structure, as this cell deforms them. Where it shears them, values along a, b and c are along the three perpendicular directions that lie nearest to them. A mean is a third of the trace. A numerical range is for every force constant being 0.1 eV/Å² stiffer or softer, and a permittivity is given as over a value where a direction that carries a dipole is too flat to resolve. The permittivity between two fields is the change in electric displacement over the change in field, each applied to the relaxed cell. An axis's soft mode is the lowest transverse vibration that gives at least a tenth of the ions' permittivity along it, or else the one that gives most. Where several give about a tenth, a slight change in the forces can change which that is. A negative frequency is an imaginary one. A polar distortion is one that allows a polarisation which the ions on their ideal sites wouldn't, and may be only a dopant's off-centring. Shifts are from the nearest ideal sites, less the anions' mean shift. Their polarisation has no part from the electrons, and includes that of the atoms that move around a dopant or vacancy, which isn't ferroelectricity. Space groups hold within 0.012 Å, and coordinations are Hoppe's effective ones. A cell's framework is the bonds of the cations on Ti's sites, up to 1.3 times each one's mean length. The cell counts as its phase while it keeps most of the ideal framework's bonds, gains few others, and keeps roughly its shape, so it may be tilted, distorted, or rebuilt around a dopant.", "known_errors": ["Against measurements, where the first method is judged by marks that were set beforehand. In these checks alone, a cell with any polar distortion counts as having a 1/ε of 0, since none of the measured crystals is ferroelectric.", "1/ε of titanates and KTaO₃ at room temperature, in r²SCAN+rVV10, PBEsol and the LDA: 5 values are off by a mean 46%, 61% and 32%, or with signs −43%, −61% and −12% (mark 20%). That misses. Scored again afterwards, with each polar cell's own permittivity: 5 values are off by a mean 36%, 42% and 32%, or with signs −33%, −41% and −12%.", "1/ε of rutile, titanates and BaZrO₃ under 50 K, in r²SCAN+rVV10, PBEsol and the LDA: 6 values are off by a mean 32%, 49% and 31%, or with signs −27%, −49% and −2.7% (mark 20%). That misses.", "1/ε between undoped oxides or their axes, in r²SCAN+rVV10, PBEsol and the LDA: 20 changes are off by 23%, 24% and 26% of their mean size (mark 50%); the sign is right in 20, 20 and 20 of 20 (mark 80%). That passes. Scored again afterwards, with each polar cell's own permittivity: 20 changes are off by 24%, 26% and 26% of their mean size; the sign is right in 20, 19 and 20 of 20.", "1/ε with doping or alloying, in rutile, perovskites and MgO, where Al in rutile has only a sign, in r²SCAN+rVV10, PBEsol and the LDA: 7 changes are off by 132%, 122% and 136% of their mean size (mark 50%); the sign is right in 8, 5 and 7 of 10 (mark 80%). That misses. Scored again afterwards, with each polar cell's own permittivity: 7 changes are off by 62%, 72% and 63% of their mean size; the sign is right in 8, 6 and 7 of 10.", "Whether a crystal, alloy or strained film is ferroelectric when cold, in r²SCAN+rVV10, PBEsol and the LDA: it's right in 17, 15 and 17 of 19 (mark 80%). That passes.", "SrTiO₃'s permittivity between ±1 MV/cm at room temperature, from a fit that is probably extrapolated, and which of two directions in rutile a field lowers more, in r²SCAN+rVV10, PBEsol and the LDA: 1 value is off by 39%, 54% and 17%, or with signs 39%, 54% and 17% (mark 30%); the sign is right in 1, 1 and 1 of 1 (mark 100%). That misses.", "Undoped oxides' soft modes at room temperature, in r²SCAN+rVV10, PBEsol and the LDA: 11 values are off by a mean 17%, 27% and 15%, or with signs −14%, −27% and −9% (mark 15%). That misses.", "Undoped oxides' lattice constants at room temperature, in r²SCAN+rVV10, PBEsol and the LDA: 12 values are off by a mean 0.2%, 0.3% and 1.2%, or with signs −0.2%, −0.3% and −1.2% (mark 0.5%). That passes.", "Undoped oxides' optical permittivity, which for the first method is PBEsol's on its structure, in r²SCAN+rVV10, PBEsol and the LDA: 7 values are off by a mean 15%, 16% and 15%, or with signs 15%, 16% and 15% (mark 10%). That misses.", "Undoped oxides' gaps, mostly optical ones, in HSE06, the dielectric-dependent hybrid, r²SCAN+rVV10, PBEsol and the LDA: 18 values are off by a mean 8%, 6%, 29%, 42% and 40%, or with signs −2.6%, 3.0%, −29%, −42% and −40% (mark 10%); 11 changes are off by 38%, 20%, 38%, 48% and 43% of their mean size (mark 50%); the sign is right in 10, 11, 10, 9 and 10 of 11 (mark 80%). That passes.", "Undoped CaTiO₃'s permittivity in r²SCAN+rVV10 is about 290 to 590 along its axes, against a measured 170 at room temperature (quoted by Železný and others).", "A ferroelectric cell's permittivity is that of one frozen domain. So a dopant or strain that makes it more polar can lower it here, and yet raise it at room temperature, by bringing the Curie point nearer. No such permittivity has a check against measurements.", "A finer k-mesh moved a soft mode's force constant by up to 0.1 eV/Å² in rutile, anatase and SrTiO₃, which is about 3% of a permittivity of 100, and 30% of one of 1,000. Equivalent axes can differ by as much. Four cases were repeated whole on finer meshes, which moved their gaps by under 1%.", "In the first 63 repeats in Quantum ESPRESSO, with other potentials, PBEsol's 1/ε differed by a median 3%. Soft crystals differed more: KTaO₃'s permittivity was about 330 here and 2,500 there, and BaO's 109 and 75.", "A doped cell is one arrangement, and not an average over them. So the arrangement, and the cell's shape, can decide the sign of a change, and of a trend with the share.", "The learned potential slightly favours polar forms. Of the first 135 cells that were searched again from another seed, two ended lower, by 1 and 4 meV per formula unit. "], "doubts": ["Some of these results are doubtful; see the notes after them."], "static_permittivity_along_a_b_c": {"r²SCAN+rVV10": [117, 68.5, 239], "PBEsol": [114, 42.3, 231], "LDA": [102, 111, 261]}, "principal_static_permittivities": {"r²SCAN+rVV10": [58.7, 125, 240], "PBEsol": [39.4, 116, 232], "LDA": [89.1, 123, 262]}, "optical_permittivity_along_a_b_c": {"PBEsol on the r²SCAN+rVV10 structure": [5.88, 5.45, 6.01], "PBEsol": [5.86, 5.29, 5.96], "LDA": [6.03, 5.87, 6.15]}, "along c (the most polarisable axis in PBEsol)": {"static_permittivity's_numerical_range": {"r²SCAN+rVV10": [217, 269], "PBEsol": [207, 262], "LDA": [235, 296]}, "permittivity_between_fields_of_±1_MV_per_cm": {"r²SCAN+rVV10": 172, "PBEsol": 149, "LDA": 175}, "polarisation_gained_in_each_field_uC_per_cm2": {"r²SCAN+rVV10": [11.29, 19.02], "PBEsol": [10.91, 15.26], "LDA": [13.16, 17.72]}, "energy_stored_in_each_field_J_per_cm3": {"r²SCAN+rVV10": [4.77, 7.58], "PBEsol": [4.57, 6.47], "LDA": [5.42, 7.21]}}, "soft_mode_along_a_b_c_per_cm": {"r²SCAN+rVV10": [50, 50, 79], "PBEsol": [65, 65, 74], "LDA": [95, 61, 72]}, "its_share_of_the_ions'_permittivity": {"r²SCAN+rVV10": [0.14, 0.46, 0.5], "PBEsol": [0.23, 0.19, 0.63], "LDA": [0.28, 0.39, 0.5]}, "the_cell's_lowest_and_highest_optical_vibration_per_cm": {"PBEsol": [66, 878]}, "gap_eV": {"r²SCAN+rVV10": 2.35, "PBEsol": 1.94, "LDA": 1.96, "HSE06": 3.36, "dielectric-dependent hybrid": 3.44}, "dielectric-dependent_hybrid's_share_of_exact_exchange": 0.173, "space_group": {"r²SCAN+rVV10": "P1, with a polar distortion", "PBEsol": "P1, with a polar distortion", "LDA": "P1, with a polar distortion"}, "a_b_c_A": {"r²SCAN+rVV10": [3.9, 3.95, 3.895], "PBEsol": [3.895, 3.968, 3.885], "LDA": [3.862, 3.877, 3.861]}, "angles_deg": {"r²SCAN+rVV10": [89.9, 90.0, 90.2], "PBEsol": [89.9, 89.9, 90.1], "LDA": [90.0, 90.0, 90.2]}, "volume_per_formula_unit_A3": {"r²SCAN+rVV10": 60.01, "PBEsol": 60.04, "LDA": 57.81}, "mean_polar_shift_of_Ti_along_a_b_c_A": {"r²SCAN+rVV10": [-0.08, 0.161, 0.01], "PBEsol": [-0.07, 0.188, 0.0], "LDA": [-0.083, 0.099, 0.005]}, "mean_angle_at_the_anions_that_join_octahedra_deg": {"r²SCAN+rVV10": 162.2, "PBEsol": 161.5, "LDA": 161.4}, "what_explains_them_in_r²SCAN+rVV10": {"by_element": {"Ca": {"mean_bond_A": 2.532, "shortest_bond_A": 2.375, "coordination": 8.2, "largest_shift_A": 0.45, "mean_PBEsol_born_charge_along_a_b_c_e": [2.51, 2.49, 2.51]}, "K": {"mean_bond_A": 2.758, "shortest_bond_A": 2.549, "coordination": 10.7, "largest_shift_A": 0.12, "mean_PBEsol_born_charge_along_a_b_c_e": [1.15, 1.2, 1.15]}, "Ti": {"mean_bond_A": 1.944, "shortest_bond_A": 1.795, "coordination": 5.4, "largest_shift_A": 0.21, "mean_PBEsol_born_charge_along_a_b_c_e": [6.71, 5.99, 7.17]}, "Nb": {"mean_bond_A": 1.97, "shortest_bond_A": 1.878, "coordination": 5.7, "largest_shift_A": 0.15, "mean_PBEsol_born_charge_along_a_b_c_e": [8.25, 7.33, 8.24]}, "O": {"largest_shift_A": 0.45, "mean_PBEsol_born_charge_along_a_b_c_e": [-3.1, -2.84, -3.18]}}, "framework's_bonds": {"ideal": 48, "lost": 0, "new": 0}, "valence_edge": {"over_the_mean_potential_at_the_oxygen_cores_eV": 122.35, "elements'_shares": {"O": 0.98}}, "conduction_edge": {"over_the_mean_potential_at_the_oxygen_cores_eV": 124.7, "elements'_shares": {"Nb": 0.59, "Ti": 0.32, "O": 0.07}}}, "changes": {"from": "perovskite CaTiO₃, stress-free", "1000 over the mean static permittivity": {"r²SCAN+rVV10": 5.1, "PBEsol": 7.5, "LDA": 1.1, "methods_agree_on_the_sign": "yes", "note": "In PBEsol this change is only an estimate, since a direction in the cell that it's compared with is too flat to resolve. With a force constant of 0.02 eV/Å² there, 1000 over that cell's permittivity is 0.2, but it could be from 0 to 0.9."}, "the permittivity between fields of ±1 MV/cm along the most polarisable axis": {"r²SCAN+rVV10": -19.0, "PBEsol": -59.0, "LDA": 26.0, "methods_agree_on_the_sign": "no"}, "the gap, in eV": {"r²SCAN+rVV10": -0.49, "PBEsol": -0.49, "LDA": -0.46, "HSE06": -0.61, "dielectric-dependent hybrid": -0.42, "methods_agree_on_the_sign": "yes"}}, "r²SCAN+rVV10_structure": {"cell_A": [[7.801, -0.01, 0.003], [-0.01, 7.901, 0.006], [0.003, 0.006, 7.789]], "fractional_positions": {"Ca": "0.0125 0.0168 0.0038; 0.0042 0.0246 0.5002; 0.0134 0.5183 0.0002; 0.4854 0.0473 0.4985", "K": "0.0048 0.5022 0.5008; 0.4947 0.0065 0.0004; 0.4896 0.4865 0.0002; 0.4863 0.4936 0.5019", "Ti": "0.2377 0.2580 0.2503; 0.2425 0.2628 0.7549; 0.2429 0.7682 0.7486; 0.7438 0.2627 0.2479", "Nb": "0.2544 0.7571 0.2559; 0.7498 0.2574 0.7529; 0.7484 0.7573 0.2564; 0.7413 0.7577 0.7490", "O": "0.2343 0.2301 0.9996; 0.0026 0.2038 0.2519; 0.2764 0.9963 0.2661; 0.2465 0.2431 0.4989; 0.0008 0.1993 0.7479; 0.2765 0.9923 0.7295; 0.2074 0.7638 0.9984; 0.0012 0.7834 0.2797; 0.2186 0.4959 0.2308; 0.2754 0.7395 0.4990; 0.0022 0.7832 0.7170; 0.2178 0.4903 0.7683; 0.7657 0.2080 0.0000; 0.5065 0.2582 0.2554; 0.7246 0.9911 0.2921; 0.7588 0.2627 0.5000; 0.5020 0.2581 0.7460; 0.7225 0.9938 0.7053; 0.7952 0.7806 0.9988; 0.5028 0.7257 0.2206; 0.7859 0.4933 0.2135; 0.7332 0.7087 0.4995; 0.5037 0.7270 0.7738; 0.7876 0.4948 0.7864"}}, "notes_on_the_results": {"doubts": ["In r²SCAN+rVV10, PBEsol and the LDA the cell is polar, so its permittivity may be a frozen ferroelectric's, and far from that at room temperature."]}, "run_times": ["a search with the learned potential PET-MAD, 3 runs (20 to 40 atoms): 93 to 361 s each on 16 vCPUs (AMD EPYC).", "PBEsol relaxation in VASP, 4 runs (40 atoms): 386 to 717 s each on 32 vCPUs (AMD EPYC).", "PBEsol forces on displaced atoms in VASP, 13 runs (40 atoms): 1,155 to 3,865 s each on 32 vCPUs (AMD EPYC, Intel Xeon).", "r²SCAN+rVV10 relaxation in VASP, 2 runs (40 atoms): 1,099 to 1,672 s each on 32 vCPUs (AMD EPYC, Intel Xeon).", "PBEsol permittivity and Born charges by perturbation theory in VASP, 2 runs (40 atoms): 1,579 to 3,016 s each on 32 vCPUs (AMD EPYC, Intel Xeon).", "r²SCAN+rVV10 forces on displaced atoms in VASP, 8 runs (40 atoms): 1,020 to 2,021 s each on 32 vCPUs (AMD EPYC, Intel Xeon).", "r²SCAN+rVV10 relaxation under constant forces in VASP, 5 runs (40 atoms): 1,127 to 1,710 s each on 32 vCPUs (AMD EPYC, Intel Xeon).", "r²SCAN+rVV10 levels on a fine mesh in VASP (40 atoms): 746 s on 32 vCPUs (Intel Xeon).", "PBEsol relaxation under constant forces in VASP, 2 runs (40 atoms): 489 to 560 s each on 32 vCPUs (AMD EPYC, Intel Xeon).", "PBEsol levels on a fine mesh in VASP, 2 runs (40 atoms): 345 to 801 s each on 32 vCPUs (AMD EPYC, Intel Xeon).", "LDA relaxation in VASP, 2 runs (40 atoms): 195 to 1,268 s each on 32 vCPUs (AMD EPYC, Intel Xeon).", "LDA forces on displaced atoms in VASP, 9 runs (40 atoms): 172 to 6,279 s each on 32 vCPUs (AMD EPYC, Intel Xeon).", "LDA permittivity and Born charges by perturbation theory in VASP (40 atoms): 1,569 s on 32 vCPUs (Intel Xeon).", "LDA relaxation under constant forces in VASP, 2 runs (40 atoms): 427 to 543 s each on 32 vCPUs (Intel Xeon).", "LDA levels on a fine mesh in VASP (40 atoms): 470 s on 32 vCPUs (Intel Xeon).", "HSE06 single point in VASP, 3 runs (20 to 40 atoms): 338 to 1,016 s each on 32 vCPUs (AMD EPYC).", "dielectric-dependent hybrid single point in VASP (40 atoms): 1,194 s on 32 vCPUs (AMD EPYC).", "PBEsol relaxation in VASP, 8 runs (20 atoms): 103 to 534 s each on 16 vCPUs (AMD EPYC, Intel Xeon).", "PBEsol forces on displaced atoms in VASP, 4 runs (20 atoms): 582 to 854 s each on 16 vCPUs (AMD EPYC).", "r²SCAN+rVV10 relaxation in VASP, 3 runs (20 atoms): 630 to 1,376 s each on 16 vCPUs (AMD EPYC, Intel Xeon).", "PBEsol permittivity and Born charges by perturbation theory in VASP, 3 runs (20 atoms): 588 to 872 s each on 16 vCPUs (AMD EPYC).", "r²SCAN+rVV10 forces on displaced atoms in VASP, 5 runs (20 atoms): 498 to 1,066 s each on 16 vCPUs (AMD EPYC, Intel Xeon).", "LDA relaxation in VASP, 4 runs (20 atoms): 141 to 500 s each on 16 vCPUs (AMD EPYC, Intel Xeon).", "LDA forces on displaced atoms in VASP, 3 runs (20 atoms): 151 to 623 s each on 16 vCPUs (AMD EPYC).", "PBEsol levels on a fine mesh in VASP, 2 runs (20 atoms): 107 to 246 s each on 16 vCPUs (AMD EPYC, Intel Xeon).", "r²SCAN+rVV10 relaxation under constant forces in VASP, 2 runs (20 atoms): 735 to 1,046 s each on 16 vCPUs (AMD EPYC).", "PBEsol relaxation under constant forces in VASP, 2 runs (20 atoms): 197 to 232 s each on 16 vCPUs (AMD EPYC).", "LDA permittivity and Born charges by perturbation theory in VASP (20 atoms): 540 s on 16 vCPUs (AMD EPYC).", "LDA relaxation under constant forces in VASP, 2 runs (20 atoms): 206 to 483 s each on 16 vCPUs (AMD EPYC)."]}